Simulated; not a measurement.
{"formula": "UGeTe4", "space_group": "Cmc2_1", "property": "magnetic ground state among collinear orders", "method": {"name": "r²SCAN+rVV10", "program": "dft", "known_error": "On compounds of Ce, Yb and the actinides in our tests, it told rightly whether a magnet has a net moment or is an antiferromagnet in 29 of 41, and gave moments to 30 of 43 that have no magnetic order. Its competing phases and elements may have used any of our builds. Put on one zero, their energies agreed within 0.13 meV per atom in nine of ten, but about one magnetic run in fifty ended in another state."}, "notes": ["The moments are spins alone, and a site's is that within a sphere whose radius is about 0.4 of its atom's shortest bond.", "A label such as Te2 counts that element's sites, in the structure's order.", "The values with spin–orbit coupling rest on a further run, with no atom moved and the spins started along c. All the others leave it out. A small change in an actinide's spin doesn't show that the coupling matters little.", "A partly filled 5f shell has several states in r²SCAN, and a calculation can end in one that is up to 0.1 eV per atom above the lowest, with another gap and another ranking of the magnetic orders.", "The moments on uranium are the spins alone, without the orbital moment, which opposes the spin and is usually as large or larger. The real moments on uranium, and their order, may be quite different, or they may vanish.", "With moments on an open 5f shell, the gap in r²SCAN+rVV10 was typically one to two thirds of HSE06's in our tests, both without spin–orbit coupling, which may narrow them.", "With spin–orbit coupling a gap in r²SCAN+rVV10 is usually too narrow, so it needn't be nearer the real one than the gap without."], "caution": "Some of these results are doubtful; see the notes after them.", "structure": {"cell": {"a": 4.145, "b": 16.379, "c": 11.432}, "sites": [["U", "4a", 0, 0.1556, 0], ["Ge", "4a", 0, 0.2749, 0.2147], ["Te", "4a", 0, 0.1168, 0.733], ["Te", "4a", 0, 0.2112, 0.4317], ["Te", "4a", 0, 0.4029, 0.6894], ["Te", "4a", 0, 0.486, 0.4799]], "relaxed_in": "r²SCAN+rVV10", "starting_structure": "a calculated one from the Alexandria database"}, "values": {"magnetic_order": "antiferromagnetic", "kind_of_order_is_decided_in_this_method": null, "net_moment_μB_per_formula_unit": 0.0, "site_moments_μB": {"U": [2.13, -2.13], "Te2": [0.05, -0.05], "Te3": [0.04, -0.04], "Te4": [0.05, -0.05]}, "with_spin_orbit": {"sizes_of_spin_moments_μB": {"U": 1.98}}, "without_it_on_the_same_k_points": {"sizes_of_spin_moments_μB": {"U": 2.13}}, "list_of_orders": null}, "ground_state": {"method": "r²SCAN+rVV10", "program": "dft", "energy_above_hull_meV_per_atom": 31}, "notes_on_the_results": {"notes": ["Spins are parallel out to 4.14 Å, and opposed in all of the U–U pairs at 6.82 Å and in none at 7.66 Å. The spins form (010) layers 3.1 to 5.1 Å apart, two up and two down.", "This is the lowest state found from nine collinear starts. Another order may be as low or lower, so the one that is given isn't established.", "The runs that ranked the magnetic orders may have filled the f orbitals differently, so their differences in energy aren't given.", "The ground state's band edges weren't searched for again with spin–orbit coupling, so its gap with that may be too wide.", "A run with spin–orbit coupling can settle in several states, so it was started both afresh and from the saved density of a run without the coupling. The start from the density gives the values with the coupling, since it ended 73 meV per uranium atom below the fresh start, which had no gap, or one under 0.05 eV. These starts can't rule out a still lower state. Each run that read the density was on the DFT code, and its time includes a repeat of the run that saved it."]}}